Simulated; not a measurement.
{"title": "First ligand exchange, on hydroxylated monoclinic HfO₂(001), with 7.6 bridging OH per nm²: SiMe₃(NMe₂) binds at O–H and loses NMe₂ as HNMe₂", "sort": "first ligand exchange", "process": "Steps of this sort occur in an inhibitor's adsorption for area-selective deposition. These molecules and this surface are one of many combinations that were calculated for comparison, and need not be a working process.", "equation": "O–H* + SiMe₃(NMe₂) → O–SiMe₃* + HNMe₂", "notation": "A star marks what is bound to the surface. Me is methyl and NMe₂ is dimethylamido.", "surface": "hydroxylated monoclinic HfO₂(001), with 7.6 bridging OH per nm²", "molecules": ["SiMe₃(NMe₂), (dimethylamino)trimethylsilane (DMATMS)", "HNMe₂, dimethylamine"], "series": [{"series": "on several surfaces: SiMe₃(NMe₂) binds at X–H and loses NMe₂ as HNMe₂", "what_changes": "the surface", "here": "hydroxylated monoclinic HfO₂(001), with 7.6 bridging OH per nm²"}, {"series": "on hydroxylated monoclinic HfO₂(001), with 7.6 bridging OH per nm²: a precursor of Si binds at O–H and loses NMe₂ as HNMe₂", "what_changes": "the rest of the precursor", "here": "SiMe₃(NMe₂)"}], "method": {"slab": "The slab was cut from the bulk crystal, with 4 trilayers, of which the lowest is held. Water was split on it, at places that were sought with the learned potential PET-MAD and ranked in r²SCAN+rVV10. Its back has the same ending, which is held too. The cell has r²SCAN+rVV10's own lattice constants. For this record DFT relaxed all but the 36 held atoms of the slab's 120 (Hf₃₂H₁₆O₇₂), in a periodic cell of 10.18 by 10.37 Å at 90° (1.06 nm²) that is 30 Å high.", "dft": "Plane-wave PAW DFT in our DFT code, with a cutoff of 540 eV (around which the plane waves fade out), the Γ point alone, Gaussian smearing of 0.01 eV and a dipole correction. Each gas is one molecule in a box, at the same cutoff. Structures were converged on r²SCAN+rVV10's own forces, to 0.03 eV/Å unless a doubt says otherwise, by our optimiser, in which a learned potential only chooses the next point. Each energy is then a single point with a search for lower electronic states, magnetic ones included. The values in HSE06-D3(BJ), rev-vdW-DF2, RPBE and ωB97M-V are such single points on r²SCAN+rVV10's structures, and not those methods' own minima or saddles. RPBE has no dispersion term, so can put a state that dispersion binds, as it does a large adsorbed molecule, far too high.", "search": "Paths were searched with the potential PET-MAD (PET-MAD-S 1.6, learned from r²SCAN without spin), with D3(BJ) added. From 9 choices of reacting atoms it relaxed 245 poses with the bonds half made, tried to climb from 35 of them to saddles, and drove the bonds from 20 other starts, and found 16 paths, repeats included. The choices were of these sorts: at an OH bonded to two Hf, with that group's own hydrogen; at an OH bonded to two Hf, with the proton of a neighbour, an OH bonded to two Hf; at an O atom bonded to two Hf, with the proton of a neighbour, an OH bonded to two Hf. A second learned potential made 154 further searches for saddles and relaxed 200 poses of the adsorbed gas. 4 of the lowest paths were then tried in DFT. The record gives one that runs downhill from the gas if there is one, and otherwise the lowest, preferring those without side reactions. Each saddle has a negative curvature in DFT, and was followed down on both sides. A lower path, or another reaction altogether, may exist. Any barrier between the gas and the path's start wasn't searched for in DFT.", "zero_point_terms": "They are harmonic, from the vibrations of 11 atoms at and around the reacting bonds, with all the others held. Each is for r²SCAN+rVV10's own states, and needn't suit a method whose value is between others. None is given for a value whose free molecule isn't wholly among those atoms. ", "warnings": "The optimiser's points go through the program's interface for dynamics, which can warn of a trajectory's energy whenever the search jumps to an unrelated structure. A real change of electronic state at a given structure shows against its single point, and is then listed as a doubt."}, "known_errors": ["This sort of step missed our check against measurements. Against 4 measured apparent activation energies, of silanes with silica's OH and of water with Al–CH₃, with zero-point terms added, r²SCAN+rVV10 was off by 0.27 eV on average (31% of their mean size), and too low in 2. On the same structures the error was 0.26 eV (30%) in HSE06-D3(BJ), 0.28 eV (33%) in rev-vdW-DF2, 0.48 eV (56%) in RPBE. Of 5 differences over 0.3 eV between those cases, r²SCAN+rVV10 had the right sign in 3, and was off by 0.45 eV (55%) on average. One reference was measured in supercritical CO₂, and one is our slope through two measured rates. No barrier of a metal precursor, or on a nitride, was checked. As a rough test of energies, one molecule's ligand exchanges in r²SCAN+rVV10 released this share of a whole cycle's measured heat, which includes the film's condensation: 72% for Al₂O₃.", "In 97 random steps of this kind, searched with one potential, a second search with twice the tries found a path more than 0.1 eV lower, or one with no barrier, in 16, where barriers averaged 0.9 eV. Three slower ones hadn't ended, and neither search can find a mechanism that wasn't among its routes.", "On our structures, mostly of non-metals, VASP's single points repeated 133 of r²SCAN+rVV10's barriers to 0.008 eV on average (1% of their mean size), and 159 reaction energies to 0.012 eV (1%). A finer k-mesh moved such values by under 0.01 eV on average (under 1%), and by 0.17 eV at most.", "Energies are electronic ones, extrapolated to no smearing, with no zero-point, thermal or entropy terms and no spin–orbit coupling. They hold for this slab and coverage, and the slab's size wasn't varied for this case."], "reacting_bonds": {"site_and_mechanism": "at an OH bonded to two Hf, with that group's own hydrogen", "bonds_to_form": ["H118–N135", "Si121–O113"], "bonds_to_break": ["O113–H118"], "bonds_free_to_break_or_stay": ["Si121–N135"]}, "outcome": "One saddle was found on the path.", "values": [{"quantity": "barrier", "definition": "The energy of the saddle less that of the path's start.", "eV": {"r²SCAN+rVV10": 0.71, "HSE06-D3(BJ)": 0.81, "rev-vdW-DF2": 0.78, "RPBE": 1.45, "ωB97M-V": 0.67}, "agreement": "The slab's 4 methods with dispersion span 0.14 eV, or 20% of r²SCAN+rVV10's value.", "zero_point_term_to_add_eV": {"r²SCAN+rVV10": 0.04}}, {"quantity": "saddle's energy from the gas", "definition": "The energy of the saddle less that of the reactants apart. It's negative where the saddle lies below the gas's level.", "eV": {"r²SCAN+rVV10": -0.25, "HSE06-D3(BJ)": -0.26, "rev-vdW-DF2": -0.08, "RPBE": 1.66, "ωB97M-V": -0.28}, "agreement": "The slab's 4 methods with dispersion agree on the sign, and span 0.20 eV, or 80% of r²SCAN+rVV10's value. RPBE, without dispersion, has the opposite sign to r²SCAN+rVV10."}, {"quantity": "reverse barrier", "definition": "The energy of the saddle less that of the path's end.", "eV": {"r²SCAN+rVV10": 1.24, "HSE06-D3(BJ)": 1.37, "rev-vdW-DF2": 1.21, "RPBE": 1.77, "ωB97M-V": 1.27}, "agreement": "The slab's 4 methods with dispersion span 0.16 eV, or 13% of r²SCAN+rVV10's value.", "zero_point_term_to_add_eV": {"r²SCAN+rVV10": -0.01}}, {"quantity": "largest rise", "definition": "Each method's own largest rise from one state to a later one, between the reactants and the products, among the states that it calculated. In r²SCAN+rVV10 it's from the path's start to the saddle.", "eV": {"r²SCAN+rVV10": 0.71, "HSE06-D3(BJ)": 0.81, "rev-vdW-DF2": 0.78, "RPBE": 1.66, "ωB97M-V": 0.67}, "agreement": "The slab's 4 methods with dispersion span 0.14 eV, or 20% of r²SCAN+rVV10's value.", "zero_point_term_to_add_eV": {"r²SCAN+rVV10": 0.04}}, {"quantity": "adsorption energy", "definition": "The energy of the path's start less that of the reactants apart. It's negative where the gas binds, before it reacts. Only places near the reacting sites were searched.", "eV": {"r²SCAN+rVV10": -0.96, "HSE06-D3(BJ)": -1.07, "rev-vdW-DF2": -0.86, "RPBE": 0.21, "ωB97M-V": -0.95}, "agreement": "The slab's 4 methods with dispersion agree on the sign, and span 0.21 eV, or 22% of r²SCAN+rVV10's value. RPBE, without dispersion, has the opposite sign to r²SCAN+rVV10."}, {"quantity": "reaction energy", "definition": "The energy of the products apart less that of the reactants apart. It's negative where the step releases energy. The surface after was relaxed from this path's end, and may not be in its lowest form.", "eV": {"r²SCAN+rVV10": -1.07, "HSE06-D3(BJ)": -1.18, "rev-vdW-DF2": -0.94, "RPBE": -0.33, "ωB97M-V": -1.12}, "agreement": "The slab's 4 methods with dispersion agree on the sign, and span 0.24 eV, or 22% of r²SCAN+rVV10's value. RPBE, without dispersion, has the same sign as r²SCAN+rVV10."}, {"quantity": "reaction energy before anything leaves", "definition": "The energy of the path's end less that of the reactants apart.", "eV": {"r²SCAN+rVV10": -1.49, "HSE06-D3(BJ)": -1.63, "rev-vdW-DF2": -1.29, "RPBE": -0.11, "ωB97M-V": -1.55}, "agreement": "The slab's 4 methods with dispersion agree on the sign, and span 0.34 eV, or 23% of r²SCAN+rVV10's value. RPBE, without dispersion, has the same sign as r²SCAN+rVV10."}, {"quantity": "desorption energy of what leaves", "definition": "The energy of the products apart less that of the path's end. It includes the surface's relaxation afterwards, and no barrier to it was searched for.", "eV": {"r²SCAN+rVV10": 0.42, "HSE06-D3(BJ)": 0.44, "rev-vdW-DF2": 0.34, "RPBE": -0.23, "ωB97M-V": 0.43}, "agreement": "The slab's 4 methods with dispersion agree on the sign, and span 0.10 eV, or 24% of r²SCAN+rVV10's value. RPBE, without dispersion, has the opposite sign to r²SCAN+rVV10."}], "notes": ["Where two minima follow each other on the path, the saddle between them wasn't located. They can differ in conformation or in bonding.", "A separate search over sites and conformers found no product of this equation alone that lies more than 0.05 eV below this path's.", "No rate is given, since the barrier or the vibrations that were calculated don't support one."], "states": {"about": "All of these are r²SCAN+rVV10's, unless a key names another method. An atom's number is its place in the cell, and a bonded neighbour is any atom within about 1.3 times the sum of the covalent radii, which at a saddle can be a mere contact. Energies count from the surface before the step, with any arriving gas far away. An imaginary wavenumber is from DFT's curvature along a direction that the optimiser's model gave, so its size is a lower limit. Stiff vibrations are the harmonic ones above 1300 cm⁻¹, of the atoms around the reacting bonds alone. A slab's gap and edges are those of the whole thin slab at its k-points, surface states and underside included, so they aren't the material's own. Where a molecule has no bound empty level, its LUMO is a state of its box. The dipole is the whole cell's, and is positive where its positive end is on top.", "in_order": [{"state": "the surface before the step", "is": "a minimum", "lengths_Å": {"O113–H118": 0.96}, "stiff_vibrations_per_cm": [3850], "bonded_neighbours_Å": {"O113": "H118 0.96, Hf97 2.13, Hf93 2.20", "H118": "O113 0.96"}, "bader_charges_e": {"O113": -1.29, "H118": 0.6}, "gap_eV": {"r²SCAN+rVV10": 4.83, "HSE06-D3(BJ)": 5.98}, "band_edges_from_the_vacuum_eV": {"r²SCAN+rVV10": {"highest_filled": -7.1, "lowest_empty": -2.27}, "HSE06-D3(BJ)": {"highest_filled": -7.83, "lowest_empty": -1.85}}, "dipole_e_Å": -0.01}, {"state": "the arriving gas", "is": "a molecule of SiC₅H₁₅N", "lengths_Å": {"Si121–N135": 1.73}, "bonded_neighbours_Å": {"Si121": "N135 1.73, C126 1.87, C122 1.87, C130 1.88", "N135": "C136 1.45, C134 1.45, Si121 1.73"}, "bader_charges_e": {"Si121": 3.02, "N135": -1.51}, "homo_lumo_gap_eV": {"r²SCAN+rVV10": 4.76, "HSE06-D3(BJ)": 5.13}}, {"state": "the path's start", "is": "a minimum", "energy_eV": -0.96, "lengths_Å": {"H118–N135": 1.68, "Si121–O113": 3.46, "O113–H118": 1.01, "Si121–N135": 1.77}, "stiff_vibrations_per_cm": [2812], "bonded_neighbours_Å": {"O113": "H118 1.01, Hf97 2.09, Hf93 2.13", "H118": "O113 1.01", "Si121": "N135 1.77, C122 1.86, C126 1.87, C130 1.87", "N135": "C136 1.46, C134 1.47, Si121 1.77"}, "bader_charges_e": {"O113": -1.33, "H118": 0.62, "Si121": 3.0, "N135": -1.47, "sum over the atoms from the gas": 0.07}, "gap_eV": {"r²SCAN+rVV10": 3.99, "HSE06-D3(BJ)": 5.05}, "dipole_e_Å": 0.36}, {"state": "the saddle", "is": "a saddle", "energy_eV": -0.25, "lengths_Å": {"H118–N135": 1.03, "Si121–O113": 2.07, "O113–H118": 2.06, "Si121–N135": 1.92}, "angles_deg": {"O113–H118–N135": 109, "Si121–N135–H118": 101, "H118–O113–Si121": 69, "N135–Si121–O113": 81}, "imaginary_wavenumber_per_cm": 41, "stiff_vibrations_per_cm": [1426, 3350], "bonded_neighbours_Å": {"O113": "Hf97 2.06, Hf93 2.14, Si121 2.07", "H118": "N135 1.03", "Si121": "C126 1.89, C122 1.89, C130 1.94, N135 1.92, O113 2.07", "N135": "H118 1.03, C136 1.48, C134 1.49, Si121 1.92"}, "bader_charges_e": {"O113": -1.4, "H118": 0.44, "Si121": 2.99, "N135": -1.29}, "gap_eV": {"r²SCAN+rVV10": 4.15, "HSE06-D3(BJ)": 5.14}, "dipole_e_Å": 0.28}, {"state": "intermediate 1", "is": "a minimum", "energy_eV": -0.25, "lengths_Å": {"H118–N135": 1.02, "Si121–O113": 1.93, "O113–H118": 2.11, "Si121–N135": 1.94}}, {"state": "the path's end", "is": "a minimum", "energy_eV": -1.49, "lengths_Å": {"H118–N135": 1.01, "Si121–O113": 1.67, "O113–H118": 5.55, "Si121–N135": 5.28}, "stiff_vibrations_per_cm": [1490, 3495], "bonded_neighbours_Å": {"O113": "Si121 1.67, Hf97 2.13, Hf93 2.19", "H118": "N135 1.01", "Si121": "O113 1.67, C126 1.86, C130 1.87, C122 1.87", "N135": "H118 1.01, C134 1.44, C136 1.45"}, "bader_charges_e": {"O113": -1.53, "H118": 0.38, "Si121": 3.05, "N135": -1.05}, "gap_eV": {"r²SCAN+rVV10": 2.96, "HSE06-D3(BJ)": 4.07}, "dipole_e_Å": -0.01}, {"state": "the surface after the step", "is": "a minimum", "lengths_Å": {"Si121–O113": 1.66}, "bonded_neighbours_Å": {"O113": "Si121 1.66, Hf97 2.13, Hf93 2.19", "Si121": "O113 1.66, C126 1.86, C122 1.87, C130 1.87"}, "bader_charges_e": {"O113": -1.53, "Si121": 3.05}, "gap_eV": {"r²SCAN+rVV10": 4.73, "HSE06-D3(BJ)": 5.85}, "band_edges_from_the_vacuum_eV": {"r²SCAN+rVV10": {"highest_filled": -6.83, "lowest_empty": -2.1}, "HSE06-D3(BJ)": {"highest_filled": -7.54, "lowest_empty": -1.69}}, "dipole_e_Å": 0.09}, {"state": "the leaving gas", "is": "a molecule of C₂H₇N", "lengths_Å": {"H118–N135": 1.01}, "stiff_vibrations_per_cm": [1477, 3517], "bonded_neighbours_Å": {"H118": "N135 1.01", "N135": "H118 1.01, C134 1.45, C136 1.45"}, "bader_charges_e": {"H118": 0.34, "N135": -1.03}, "homo_lumo_gap_eV": {"r²SCAN+rVV10": 5.15, "HSE06-D3(BJ)": 5.61}}]}, "structures": {"about": "Positions in Å of the reacting groups and the atoms that hold them, with the vacuum along +z. The slab is periodic in its plane, so two bonded atoms may be printed a cell apart. The minima and saddles are r²SCAN+rVV10's.", "the path's start": "Hf93 6.78 7.94 15.53; Hf97 8.84 10.56 15.78; O113 8.04 8.98 16.89; H118 8.31 8.56 17.77; Si121 7.25 8.30 20.19; C122 6.89 10.13 20.16; H123 7.53 10.70 20.84; H124 7.00 10.54 19.15; H125 5.85 10.30 20.47; C126 5.87 7.38 19.34; H127 4.98 7.39 19.97; H128 6.11 6.34 19.11; H129 5.61 7.88 18.40; C130 7.43 7.68 21.95; H131 7.60 6.60 21.97; H132 6.53 7.88 22.53; H133 8.27 8.16 22.46; C134 9.85 8.98 19.61; N135 8.76 8.05 19.30; C136 9.26 6.68 19.23; H137 10.66 8.85 18.88; H138 10.27 8.82 20.61; H139 9.51 10.01 19.54; H140 8.46 5.99 18.99; H141 9.75 6.36 20.17; H142 10.03 6.61 18.44", "the saddle": "Hf93 6.82 7.98 15.59; Hf97 8.80 10.55 15.85; O113 8.02 9.03 17.01; H118 9.37 7.61 17.65; Si121 8.14 9.00 19.08; C122 8.94 10.72 19.03; H123 9.64 10.90 18.21; H124 8.15 11.47 18.97; H125 9.51 10.89 19.95; C126 6.31 8.57 19.06; H127 5.93 8.39 20.07; H128 6.14 7.67 18.47; H129 5.72 9.37 18.60; C130 8.34 8.77 20.99; H131 7.92 7.84 21.38; H132 7.74 9.58 21.44; H133 9.35 8.88 21.40; C134 10.82 8.01 19.07; N135 9.43 7.64 18.67; C136 9.10 6.30 19.22; H137 11.51 7.26 18.69; H138 10.87 8.05 20.15; H139 11.07 8.98 18.65; H140 8.09 6.03 18.95; H141 9.23 6.33 20.30; H142 9.80 5.56 18.81", "the path's end": "Hf93 6.77 7.95 15.54; Hf97 8.84 10.57 15.78; O113 8.08 8.97 16.96; H118 12.26 5.82 18.83; Si121 8.43 8.64 18.56; C122 9.26 10.16 19.26; H123 10.26 10.32 18.85; H124 8.66 11.06 19.10; H125 9.39 10.05 20.34; C126 6.83 8.33 19.46; H127 7.00 8.14 20.52; H128 6.33 7.45 19.04; H129 6.14 9.18 19.37; C130 9.56 7.17 18.75; H131 9.00 6.23 18.71; H132 10.10 7.19 19.70; H133 10.34 7.15 17.97; C134 14.08 6.13 19.60; N135 12.69 5.76 19.74; C136 12.53 4.42 20.28; H137 14.66 5.46 18.93; H138 14.58 6.11 20.58; H139 14.16 7.15 19.22; H140 11.47 4.15 20.27; H141 12.87 4.40 21.31; H142 13.08 3.65 19.72"}, "run_times": ["search for the step's paths with the learned potential PET-MAD and D3(BJ) (142 atoms): 5,885 s on 16 vCPUs (AMD EPYC).", "first guesses at the step's saddles with the learned potential PET-MAD and D3(BJ) (142 atoms): 501 s on 16 vCPUs (Intel Xeon).", "searches for saddles and their ends with a learned potential, and not DFT, 3 runs (142 atoms): 31 to 356 s each on one shared H100.", "turning groups about their bonds, with no energies: 3 s on 4 vCPUs (AMD EPYC).", "relaxations with a learned potential, and not DFT, 2 runs (132 to 142 atoms): 21 to 34 s each on one shared H100.", "checks of the proposed structures with the learned potential PET-MAD and D3(BJ), 2 runs (142 atoms): 51 to 224 s each on 8 vCPUs (AMD EPYC).", "r²SCAN+rVV10 relaxation in our DFT code, with the learned potential PET-MAD choosing the steps, 9 runs (120 to 142 atoms): 52 to 173 s each on 16 vCPUs (AMD EPYC, Intel Xeon).", "r²SCAN+rVV10 single point in our DFT code, with a search for lower electronic states, 13 runs (120 to 142 atoms): 103 to 216 s each on 16 vCPUs (AMD EPYC).", "r²SCAN+rVV10 relaxation of a molecule in our DFT code, with the learned potential PET-MAD choosing the steps, 3 runs (10 to 22 atoms): 17 to 37 s each on 8 vCPUs (AMD EPYC).", "r²SCAN+rVV10 single point of a molecule in our DFT code, with a search for lower electronic states, 3 runs (10 to 22 atoms): 19 to 52 s each on 8 vCPUs (AMD EPYC).", "r²SCAN+rVV10 search for saddles and their ends in our DFT code, with the learned potential PET-MAD choosing the steps, 2 runs (142 atoms): 802 to 1,307 s each on 16 vCPUs (AMD EPYC).", "search for the lowest product with the learned potential PET-MAD and D3(BJ) (142 atoms): 1,379 s on 16 vCPUs (AMD EPYC).", "rev-vdW-DF2 single point of a molecule in our DFT code, with a search for lower electronic states, 2 runs (10 to 22 atoms): 15 to 30 s each on 8 vCPUs (AMD EPYC).", "RPBE single point of a molecule in our DFT code, with a search for lower electronic states, 2 runs (10 to 22 atoms): 8 to 18 s each on 8 vCPUs (AMD EPYC).", "HSE06-D3(BJ) single point of a molecule in our DFT code, with a search for lower electronic states (22 atoms): 15 s on one H200.", "ωB97M-V single point of a molecule in our DFT code, with a search for lower electronic states (22 atoms): 19 s on one H200.", "HSE06-D3(BJ) single point of a molecule in our DFT code, with a search for lower electronic states (10 atoms): 19 s on 8 vCPUs (AMD EPYC).", "ωB97M-V single point of a molecule in our DFT code, with a search for lower electronic states (10 atoms): 45 s on 8 vCPUs (AMD EPYC).", "rev-vdW-DF2 single point in our DFT code, with a search for lower electronic states (120 atoms): 68 s on 16 vCPUs (AMD EPYC).", "RPBE single point in our DFT code, with a search for lower electronic states (120 atoms): 52 s on 16 vCPUs (AMD EPYC).", "HSE06-D3(BJ) single point in our DFT code, with a search for lower electronic states (120 atoms): 22 s on one H200.", "ωB97M-V single point in our DFT code, with a search for lower electronic states (120 atoms): 52 s on one H200.", "rev-vdW-DF2 single points on 4 structures in our DFT code, with a search for lower electronic states (142 atoms): 325 s on 16 vCPUs (AMD EPYC).", "RPBE single points on 4 structures in our DFT code, with a search for lower electronic states (142 atoms): 321 s on 16 vCPUs (AMD EPYC).", "HSE06-D3(BJ) single points on 4 structures in our DFT code, with a search for lower electronic states (142 atoms): 93 s on one H200.", "ωB97M-V single points on 4 structures in our DFT code, with a search for lower electronic states (142 atoms): 173 s on one H200.", "r²SCAN+rVV10 force constants by finite differences in our DFT code, 5 runs (120 to 142 atoms): 283 to 1,560 s each on 16 vCPUs (AMD EPYC, Intel Xeon).", "r²SCAN+rVV10 force constants by finite differences in our DFT code, 2 runs (10 to 22 atoms): 69 to 278 s each on 8 vCPUs (AMD EPYC)."]}